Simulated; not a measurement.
{"formula": "OsSbTe", "space_group": "P2_1/c", "property": "elastic stiffness", "method": {"name": "r²SCAN, from the stresses under strains of about 1% with the atoms relaxed, at 0 K", "program": "dft", "known_error": "In our tests of r²SCAN on semiconductors and insulators without moments, the bulk modulus was typically 6% from the measured one (167 crystals), and the shear modulus 4%, mostly too high (57)."}, "notes": ["The constants are the independent ones, in Voigt's notation, with x along a and y in the plane of a and b.", "The first three moduli are a polycrystal's, as Hill's means of Reuss's and Voigt's bounds, and they give the sound speeds and the Debye temperature. The hydrostatic bulk modulus is a single crystal's, in the limit of zero pressure. The minimum conductivity is Cahill's estimate of what vibrations alone would carry in the same solid fully disordered, at high temperature, and isn't the crystal's.", "An elastically stable crystal can still have unstable vibrations.", "The values leave out spin–orbit coupling."], "caution": "The crystal's structure or ground state is in some doubt; see the notes after the results.", "values": {"bulk_modulus_GPa": 132, "shear_modulus_GPa": 89.9, "young_modulus_GPa": 220, "poisson_ratio": 0.22, "elastically_stable": true, "elastic_constants_GPa": {"C11": 243, "C12": 71.0, "C13": 67.1, "C22": 302, "C23": 59.5, "C33": 254, "C44": 86.0, "C55": 74.2, "C66": 104, "C15": 11.2, "C25": -16.6, "C35": -16.7, "C46": -25.0}, "density_g_per_cm3": 10.8, "hydrostatic_bulk_modulus_GPa": 131, "bulk_modulus_bounds_GPa": [131, 133], "shear_modulus_bounds_GPa": [86.8, 92.9], "universal_anisotropy_index": 0.36, "bulk_over_shear_modulus": 1.47, "young_moduli_along_x_y_z_GPa": [211, 271, 226], "linear_compressibilities_along_x_y_z_per_TPa": [2.68, 2.17, 2.77], "longitudinal_sound_speed_km_per_s": 4.82, "transverse_sound_speed_km_per_s": 2.88, "mean_sound_speed_km_per_s": 3.19, "debye_temperature_K": 336, "minimum_lattice_thermal_conductivity_W_per_m_K": 0.74}, "measured": ["Measured: density 10.96 g/cm³ (arsenopyrite type, 298 K, X-ray density)."], "structure": {"cell": {"a": 6.663, "b": 6.564, "c": 6.734, "beta": 113.63}, "sites": [["Os", "4e", 0.2238, 0.0009, 0.2051], ["Sb", "4e", 0.3598, 0.1391, 0.6154], ["Te", "4e", 0.1534, 0.6345, 0.318]], "relaxed_in": "r²SCAN", "starting_structure": "a calculated one from the Materials Project"}, "ground_state": {"method": "r²SCAN", "program": "dft", "energy_above_hull_meV_per_atom": 0, "magnetic_order": "none"}, "notes_on_the_results": {"notes": ["The remaining notes are on the crystal's structure and ground state.", "Without spin–orbit coupling, a narrow gap in r²SCAN of a compound of Sb, Te, Hg or Tl can be too wide as well as too narrow."]}, "run_times": {"this_property": ["r²SCAN relaxation in a fixed cell for the elastic constants, 8 runs (12 atoms, 192 k-points, 5 steps): 52 s to 4.8 min each on 4 vCPUs, summing to 16 min."]}}